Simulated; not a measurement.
{"formula": "VCo2Zn", "space_group": "P4/mmm", "property": "magnetic moments under pressure", "method": {"name": "r²SCAN, from cells of slightly less and more volume with the shape and atoms relaxed, at 0 K", "program": "dft", "known_error": "In our tests of r²SCAN on three strongly magnetic metals, the net moment's fall with pressure was within 12% of the measured one in two of them, but three times too small in YFe₂, and in 29 crystals whose d ln m/d ln V was 1 or more, another meta-GGA found no magnetic order in half, and typically differed by a factor of two in the rest."}, "notes": ["The remaining notes are on the crystal's structure and ground state.", "r²SCAN puts the magnetic metals Cr, Fe and Co too low in energy beside many of their compounds, so one that has been made can seem unstable, most of all where that element is among its competing phases.", "r²SCAN can give a metal moments that are too large, or that the real one lacks, and can choose the wrong order."], "caution": "The crystal's structure or ground state is in some doubt; see the notes after the results.", "structure": {"cell": {"a": 2.862, "c": 5.765}, "sites": [["V", "1a", 0, 0, 0], ["Co", "2h", 0.5, 0.5, 0.237], ["Zn", "1b", 0, 0, 0.5]], "relaxed_in": "r²SCAN", "starting_structure": "a calculated one from the Open Quantum Materials Database"}, "values": {"log_moment_slope_with_log_volume": 1.68, "hydrostatic_bulk_modulus_GPa": 175}, "ground_state": {"method": "r²SCAN", "program": "dft", "energy_above_hull_meV_per_atom": 42, "magnetic_order": "antiferromagnetic"}, "notes_on_the_results": {"notes": ["With 2% less and more volume (steps of 0.02 in ln V), and the shape and atoms relaxed, in the same magnetic order, the pressure changes by +3.68 and −3.32 GPa, which is a bulk modulus of 175 GPa. Each 1% of volume changes a by 0.27% and c by 0.46%.", "The integral of the spin density's size, which is 0.74 μB per atom, changes by −3.37% when squeezed and by +3.36% when stretched, so d ln m/d ln V is 1.68.", "The remaining notes are on the crystal's structure and ground state.", "The crystal lies 42 meV per atom above another structure of this formula, one from the Materials Project in space group Fm-3m.", "In its magnetic order, a distortion strains the crystal by up to 2.0%, which is averaged out in the structure that is given."]}, "run_times": {"this_property": ["r²SCAN relaxation in a fixed cell, 6 runs (8 atoms, 864 k-points, spin-polarised): from 17 s (2 steps) to 46 s (3 steps) on 16 vCPUs, summing to 2.6 min."]}}